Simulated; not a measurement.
{"formula": "Na2PaSe3", "space_group": "C2/m", "property": "magnetic ordering temperature, exchange couplings and magnons", "method": {"name": "r²SCAN linear response, with a classical Monte Carlo", "program": "The DFT code and UppASD 6.0.2", "known_error": "Our tests had too few crystals with such spins to give its error."}, "notes": ["The spins are turned slightly, with all the electrons free to relax, and the energy is mapped on E = −Σ J e·e over pairs of unit vectors, so a positive J favours parallel spins.", "The response is on a k-mesh of 100 points, with 132 empty bands and a smearing of 0.05 eV.", "The Curie–Weiss temperature is much rougher than an ordering temperature, and can have the wrong sign where couplings compete.", "With the same couplings, quantum spins S would have mean-field and Curie–Weiss temperatures (S + 1)/S times as large as these classical ones.", "The remaining notes are on the crystal's structure and ground state.", "Few compounds of Pa have been made, so a missing competing phase is likelier than usual.", "A partly filled 5f shell has several states in r²SCAN, and a calculation can end in one that is up to 0.1 eV per atom above the lowest, with another gap and another ranking of the magnetic orders.", "r²SCAN puts the filled 5f levels of protactinium too high and the empty ones too low, so the real gap may be much wider than r²SCAN's.", "With spin–orbit coupling a gap in r²SCAN+rVV10 is usually too narrow, so it needn't be nearer the real one than the gap without.", "r²SCAN+rVV10 can choose the wrong magnetic order, or give one to a crystal that really has none."], "caution": "Some of these results are doubtful; see the notes after them.", "values": {"neel_temperature_K": null}, "structure": {"cell": {"a": 7.296, "b": 12.63, "c": 7.243, "beta": 109.69}, "sites": [["Na", "2a", 0, 0, 0], ["Na", "2d", 0, 0.5, 0.5], ["Na", "4g", 0, 0.339, 0], ["Pa", "4h", 0, 0.1673, 0.5], ["Se", "4i", 0.2297, 0, 0.7371], ["Se", "8j", 0.246, 0.1748, 0.264]], "relaxed_in": "r²SCAN+rVV10", "starting_structure": "a calculated one from the Open Quantum Materials Database"}, "ground_state": {"method": "r²SCAN+rVV10", "program": "dft", "energy_above_hull_meV_per_atom": 0, "magnetic_order": "antiferromagnetic"}, "notes_on_the_results": {"notes": ["Because of the f moments of Pa, none of the figures below is given as a value.", "In this calculation it is an insulator. Its spins are Pa 1.01 μB, with what they induce around them. Spin–orbit coupling is left out, and the functional describes the f moments of Pa badly, so what follows may be far from the truth.", "The chief couplings in meV, each with the first atom's number of such neighbours and how their spins lie: Pa–Pa −1.30 (2 at 4.20 Å, opposed), −1.14 (1 at 4.23 Å, opposed), +0.08 (4 at 7.24 Å, half opposed), +0.09 (6 at 7.29 Å, parallel), −0.03 (4 at 8.38 Å, half opposed).", "All of one atom's couplings add up to: Pa +4.27 meV. In such a sum each counts as positive where it favours this order. The model fades them out between 7 and 14 Å, and each sum is of the faded ones, though the chief couplings are given whole. In the model, parallel spins lie 3.7 meV per spin above this order, with the structure held.", "This order isn't quite stable in the model, but cooling it in UppASD finds nothing that is lower by a thousandth of its energy.", "In a classical Monte Carlo (UppASD) it orders at 6.1 K, against 17 K in mean field. In one direction the order has next to no stiffness, so the Monte Carlo's figure depends much on the shape of the sample that was simulated, and isn't given as a value. The Curie–Weiss temperature is −12 K for these classical spins.", "Magnons, by UppASD's linear spin-wave theory without anisotropy: their band is 9.4 meV wide, and long waves travel at 4.1 km/s in the fastest direction. The long waves' speed in the slowest direction couldn't be settled.", "In our tests this response put near neighbours' couplings up to about 4 meV too far in favour of the order that it started from. With couplings as weak as these, that can decide whether the order is stable, and raise its temperature and its magnons' energies and speeds.", "The remaining notes are on the crystal's structure and ground state.", "The ground state's moments on protactinium are the spins alone, without the orbital moments that spin–orbit coupling brings. The real moments on protactinium, and their order, may be quite different, or they may vanish."]}, "run_times": {"this_property": ["r²SCAN single point (12 atoms, 60 k-points, spin-polarised, light settings): 2.0 min on 4 vCPUs (Intel Xeon).", "r²SCAN single point with exchange couplings (12 atoms, 100 k-points, spin-polarised): 4.5 min on 32 vCPUs (Intel Xeon).", "UppASD, classical Heisenberg Monte Carlo temperature scan with the model's ground state and spin waves (2 spins and 68 couplings per cell, supercells of some thousands of spins): 18 s on 16 vCPUs (AMD EPYC).", "Together these used 2.6 vCPU-hours."]}}